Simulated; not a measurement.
{"formula": "Y2MgZn2", "space_group": "Cmmm", "property": "relaxed structure and formation energy", "method": {"name": "r²SCAN", "program": "dft", "known_error": "On alloys and other crystals with few anions or none in our tests, it missed measured formation enthalpies by 0.05 eV per atom and volumes by 1.5% on average. Its competing phases and elements may have used any of our builds. Put on one zero, their energies agreed within 0.13 meV per atom in nine of ten, but about one magnetic run in fifty ended in another state."}, "notes": ["A learned potential took the relaxation's first steps, and DFT finished it. No distortion of lower symmetry was looked for, except any that an order of spins or orbitals brings, so the crystal may be unstable against one.", "The hull is built from a list of measured and predicted phases of these elements, in the same method. Most of those were relaxed by a learned potential and then loosely by DFT, which in a few left the potential's cell as it was.", "In our tests the cohesive energies of 22 transition metals missed by 0.4 eV per atom on average, and a compound carries its elements' errors in proportion.", "The states at the Fermi level are averaged over about 0.1 eV.", "The formation energy is relative to hcp Y (ferromagnetic in r²SCAN, unlike the real metal; the moments lower that metal by about 40 meV per Y atom), hcp Mg and hcp Zn."], "values": {"formation_energy_eV_per_atom": -0.314, "energy_above_hull_meV_per_atom": 30, "cohesive_energy_eV_per_atom": 2.89, "band_gap_eV": 0.0, "states_at_fermi_level_per_eV_per_atom": 0.91, "unenhanced_sommerfeld_coefficient_mJ_per_K2_per_mol_of_atoms": 2.14, "density_g_per_cm3": 4.76, "volume_Å3_per_atom": 23.23, "magnetic_order": "none", "dimensions_of_bonding": 3, "is_polar": false, "nearest_neighbours_Å": {"Zn–Zn": 2.6, "Mg–Zn": 2.9, "Y–Zn": 3.03}, "neighbours": {"Y": "6 Zn (2 at 3.03 and 4 at 3.05 Å), 4 Mg at 3.42 Å and 3 Y (2 at 3.67 and 1 at 3.74 Å)", "Mg": "2 Zn at 2.90 Å (180° apart), 8 Y at 3.42 Å and 2 Mg at 3.67 Å [cuboctahedron]", "Zn": "2 Zn at 2.60 Å (116° apart), 1 Mg at 2.90 Å and 6 Y (2 at 3.03 and 4 at 3.05 Å)"}, "lowest_mixture_of_other_formulas": [{"formula": "YMgZn", "space_group": "P-62m", "share_of_atoms": 0.6, "formation_energy_eV_per_atom": -0.317, "structure_is_from": "the Materials Project"}, {"formula": "YZn", "space_group": "Pm-3m", "share_of_atoms": 0.4, "formation_energy_eV_per_atom": -0.385, "structure_is_from": "the Materials Project"}], "energy_above_that_mixture_meV_per_atom": 30}, "structure": {"cell": {"a": 4.399, "b": 14.374, "c": 3.674}, "sites": [["Y", "4i", 0, 0.1301, 0], ["Mg", "2c", 0.5, 0, 0.5], ["Zn", "4j", 0, 0.2979, 0.5]], "relaxed_in": "r²SCAN", "before_relaxation": {"source": "a calculated one from the Alexandria database", "space_group": "Cmmm", "cell": {"a": 4.461, "b": 14.372, "c": 3.654}, "sites": [["Y", "4i", 0, 0.1286, 0], ["Mg", "2c", 0.5, 0, 0.5], ["Zn", "4j", 0, 0.2988, 0.5]]}}, "notes_on_the_results": {"notes": ["Another structure of this formula, one from Alexandria in space group P4/mbm, lies 25 meV per atom below the crystal. That structure has a formation energy of −0.339 eV per atom and 23.2 Å³ per atom, and is listed with 10 atoms in its primitive cell. On its own mesh of k-points, that structure's gap is zero in r²SCAN.", "Weak moments appear on a coarse mesh of k-points, but not on the finest."]}, "run_times": {"relaxation_and_ground_state": ["The learned potential PET-MAD, first guess at the structure, which DFT may not use (5 atoms): 12 s on 4 vCPUs (AMD EPYC).", "r²SCAN single point, 16 runs: from 7 s (5 atoms, 270 k-points, light settings) to 86 s (5 atoms, 792 k-points, spin-polarised) on 4 vCPUs (Intel Xeon), summing to 6.4 min.", "r²SCAN single point, 2 runs (10 atoms, 144 k-points, spin-polarised, light settings): 8 to 21 s each on 16 vCPUs (Intel Xeon).", "r²SCAN relaxation, 2 runs (5 atoms, spin-polarised, 5 steps): 7 s (320 k-points) and 45 s (792 k-points) on 16 vCPUs.", "r²SCAN single point with band energies (5 atoms, 384 k-points, bands at 334 k-points): 17 s on 4 vCPUs (Intel Xeon).", "Together these used 49 vCPU-minutes."]}}